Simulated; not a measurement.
{"formula": "La2YbSi2", "space_group": "P4/mbm", "property": "band gap", "method": {"name": "HSE06, without phonons or spin–orbit coupling", "program": "dft", "known_error": "In our tests HSE06 closed several narrow gaps, of up to 0.3 eV, and an optical one of 0.75 eV. A zero can also be false where the real crystal has a lower symmetry."}, "notes": ["The remaining notes are on the crystal's structure and ground state.", "r²SCAN binds trivalent Yb too weakly, by about 0.6 eV for each Yb atom beyond its usual error, and divalent YbCl₂ by 0.4, in our tests against measurement. It also puts Yb's filled 4f levels too high, which narrows the gap of a compound of divalent Yb or closes it."], "caution": "The crystal's structure or ground state is in some doubt; see the notes after the results.", "structure": {"cell": {"a": 7.738, "c": 4.539}, "sites": [["La", "4g", 0.1789, 0.6789, 0], ["Yb", "2b", 0, 0, 0.5], ["Si", "4h", 0.3895, 0.8895, 0.5]], "relaxed_in": "r²SCAN", "starting_structure": "a guess, made by putting other elements into another crystal's structure, and relaxing or resizing it with learned potentials"}, "values": {"band_gap_eV": 0.0, "band_gap_with_spin_orbit_eV": null}, "ground_state": {"method": "r²SCAN", "program": "dft", "energy_above_hull_meV_per_atom": 0, "band_gap_eV": 0.0, "band_gap_with_spin_orbit_eV": 0.0, "magnetic_order": "none"}, "notes_on_the_results": {"notes": ["HSE06 with spin–orbit coupling wasn't run, since so plain a metal would have no gap with it either.", "The remaining notes are on the crystal's structure and ground state.", "Spin–orbit coupling takes the ground state's density of states at the Fermi level from 0.56 to 1.84 per eV per atom. So large a change may come from a sharp peak, and is then unreliable."]}, "run_times": {"this_property": ["HSE06 single point with band energies (10 atoms, 54 k-points, bands at 8 k-points): 4.3 min on 16 vCPUs (Intel Xeon)."]}}